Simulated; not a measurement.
{"formula": "Tl2HgUBr6", "space_group": "P1", "property": "effective masses", "method": {"name": "r²SCAN+U without spin–orbit coupling or phonons, as the bare bands' conductivity masses, averaged over each edge's carriers at 300 K", "program": "The DFT code and BoltzTraP2 26.3.1"}, "notes": ["A carrier's mass is the harmonic mean over directions.", "The distance to the next band is the least at one k-point, among the states within 0.1 eV of the edge.", "A density-of-states mass is that of one band with both spins which would hold as many carriers.", "The moments are held in their order, which a real crystal may have lost at 300 K. Another order, even of nearly the same energy, can halve or double a heavy mass.", "Values are capped at 50 mₑ. A heavier mass is only rough, and the interpolation's noise can make it far too light.", "These masses can depend strongly on the U, and with the same U two codes differed by a quarter in one of our tests. Real carriers in such a crystal may hop as small polarons, which are left out.", "In reality an actinide's 5f bands are much changed by spin–orbit coupling and by correlation, which are left out, so the figures for any edge that is made of them are only a rough guide.", "Coordinates of k are in the reciprocal axes of the conventional cell.", "The remaining notes are on the crystal's structure and ground state.", "The ground state's moments on uranium are the spins alone, without the orbital moments that spin–orbit coupling brings. The real moments on uranium, and their order, may be quite different, or they may vanish.", "An order of f orbitals can distort a crystal far more here than it really does.", "In our tests on UO₂, CeO₂ and CeF₃, the gap in r²SCAN+U was about 1 to 3 eV too narrow (against the measured gaps in Chen and Kaltsoyannis, J. Phys. Chem. C 126, 11426, 2022; Lukens et al., Chemical Science, 2023; and Itoh et al., Journal of Luminescence, 2009).", "With spin–orbit coupling a gap in r²SCAN+U is usually too narrow, so it needn't be nearer the real one than the gap without.", "r²SCAN+U can choose the wrong magnetic order, or give one to a crystal that really has none."], "caution": "Some of these results are doubtful; see the notes after them.", "structure": {"cell": {"a": 7.351, "b": 8.03, "c": 8.698, "alpha": 66.78, "beta": 65.7, "gamma": 68.49}, "sites": [["Tl", "1a", 0, 0, 0], ["Tl", "1a", 0.4204, 0.4198, 0.5898], ["Hg", "1a", 0.1807, 0.1389, 0.5351], ["U", "1a", 0.656, 0.6169, 0.0408], ["Br", "1a", 0.0566, 0.6614, 0.8497], ["Br", "1a", 0.2494, 0.6004, 0.235], ["Br", "1a", 0.5121, 0.9684, 0.831], ["Br", "1a", 0.6292, 0.7846, 0.2803], ["Br", "1a", 0.7005, 0.4232, 0.8174], ["Br", "1a", 0.8025, 0.2726, 0.2654]], "relaxed_in": "r²SCAN+U (U = 1 eV on uranium)", "starting_structure": "a calculated one from the Alexandria database"}, "values": {"electron_mass_mₑ": 37, "electron_masses_by_direction_mₑ": {"at 10° from [1−10]": 21, "at 15° from [111]": "over 50", "at 17° from the normal to the ab plane": "over 50"}, "electron_density_of_states_mass_mₑ": 12, "effective_density_of_conduction_states_at_300_K_per_cm3": 1e+21, "conduction_bottom_at": "zone-boundary point k = (0, 0.5, 0.5)", "distance_to_the_next_conduction_band_of_its_spin_eV": 0.0, "distance_to_the_conduction_bottom_of_the_other_spin_eV": 0.97, "hole_mass_mₑ": 3.9, "hole_masses_by_direction_mₑ": {"at 8° from [01−1]": 1.8, "at 20° from a": 7.5, "at 16° from [1−1−1]": 13}, "hole_density_of_states_mass_mₑ": 3.8, "effective_density_of_valence_states_at_300_K_per_cm3": 1.9e+20, "valence_top_at": "near k = (0.53, 0.34, 0.3)", "distance_to_the_next_valence_band_of_its_spin_eV": 0.01, "distance_to_the_valence_top_of_the_other_spin_eV": 0.24}, "ground_state": {"method": "r²SCAN+U", "program": "dft", "energy_above_hull_meV_per_atom": 69, "magnetic_order": "ferromagnetic", "kind_of_order_is_decided_in_this_method": false}, "notes_on_the_results": {"notes": ["Electrons, whose edge lies at the zone-boundary point k = (0, 0.5, 0.5): 21.2 mₑ at 10° from [1−10], 54 at 15° from [111] and 69 at 17° from the normal to the ab plane, with a harmonic mean of 37.4. Their density-of-states mass, that of one band with both spins which would hold as many carriers as all their valleys do, is 11.9 mₑ. At the edge's own wavevector, the next band of its spin lies 0.03 eV higher. Among the states within 0.1 eV of the edge, that vertical distance falls to zero. The other spin's edge lies about 0.97 eV higher.", "HSE06 puts the conduction bottom at zone-boundary point k = (0.5, 0, 0.5), so the electrons' masses may differ from these.", "HSE06 puts the valence top at zone-boundary point k = (0.5, 0, 0), so the holes' masses may differ from these.", "The remaining notes are on the crystal's structure and ground state.", "The crystal's relaxation moved far from the starting structure.", "The crystal's relaxation began in space group R3 with 10 atoms in the primitive cell, and didn't keep that symmetry.", "The magnetic order is undecided, since the lowest states are too close to rank with confidence. The spins lie 7.4 Å or more apart and hardly couple, so they would be paramagnetic at all but the lowest temperatures.", "The gap depends on the order: in r²SCAN+U and on the same k-points, another state, with opposed spins and no net moment, has a gap that is 0.08 eV wider."], "on_the_method": {"known_error": "We have no test on magnets or on bands as narrow as its electrons' and holes', whose masses depend strongly on the functional and the U, and whose real carriers often hop as small polarons."}}, "run_times": {"this_property": ["r²SCAN+U single point with band energies, 6 runs (10 atoms, 100 k-points, spin-polarised): from 36 s (bands at 1 k-point) to 4.5 min (bands at 295 k-points) on 16 vCPUs, summing to 15 min.", "BoltzTraP2, band interpolation and Boltzmann transport (10 atoms, 6 bands, 394 irreducible k-points): 5 s on 4 vCPUs (AMD EPYC).", "Together these used 4.1 vCPU-hours."]}}